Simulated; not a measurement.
{"title": "Selective deposition: binding and first reactions of Mo(NMe₂)₄ [tetrakis(dimethylamido)molybdenum] on bare C54-TiSi₂(001)", "notation": "A star marks what is bound to the surface. NMe₂ is dimethylamido.", "series": [{"series": "Selective deposition: Mo(NMe₂)₄ [tetrakis(dimethylamido)molybdenum] on each surface", "what_changes": "the surface"}, {"series": "Selective deposition: each precursor on bare C54-TiSi₂(001)", "what_changes": "the precursor"}], "method": {"slab": "The slab was cut from the bulk crystal, with 4 atomic layers. The lowest 2 are held at the bulk's places. For this record DFT relaxed all but the 48 held atoms of the slab's 96 (Ti₃₂Si₆₄), in a periodic cell of 12.55 by 12.62 Å at 98° (1.57 nm²) that is 27.5 Å high.", "dft": "Plane-wave PAW DFT, with a cutoff of 510 eV (around which the plane waves fade out), a 3×3 mesh of k-points centred on Γ, Gaussian smearing of 0.2 eV and a dipole correction. Each gas is one molecule in a box, at the same cutoff. Structures were converged on r²SCAN+rVV10's own forces, to 0.03 eV/Å unless a doubt says otherwise, by our optimiser, in which a learned potential only chooses the next point. Each energy is then a single point with a search for lower electronic states, magnetic ones included. The values in optB88-vdW, rev-vdW-DF2 and RPBE are such single points on r²SCAN+rVV10's structures, and not those methods' own minima or saddles. RPBE has no dispersion term, so can put a state that dispersion binds, as it does a large adsorbed molecule, far too high.", "search_for_poses": "Poses of the whole molecule were proposed by the learned potential PET-MAD-S 1.6.0 and another learned potential, from 240 starts and by brief heating. DFT relaxed 6 of the lowest. The bound state is the lowest that stayed whole, of those and of the reactions' own starts, and a lower one may exist.", "search_for_reactions": "The sorts of reaction were chosen by rule, from the molecule's groups and the face's sites. Each was searched with the potential PET-MAD (PET-MAD-S 1.6, learned from r²SCAN without spin), with D3(BJ) added, from many docked starts at a few sites of each kind and from the lowest poses, by climbing from half-made bonds and by driving them. DFT followed the likeliest paths of the likeliest sorts, going by their tops and by how firmly their products are held. A product is its own path's, and a lower one may lie at another site. A saddle has a negative curvature in DFT, and was followed down on both sides. No barrier was searched for between the gas, the bound state and a path's own start. A lower path, or another reaction altogether, may exist.", "warnings": "The optimiser's points go through the program's interface for dynamics, which can warn of a trajectory's energy whenever the search jumps to an unrelated structure. A real change of electronic state at a given structure shows against its single point, and is then listed as a doubt.", "states": "All of these are r²SCAN+rVV10's, unless a key names another method. An atom's number is its place in the cell, and a bonded neighbour is any atom within about 1.3 times the sum of the covalent radii, which at a saddle can be a mere contact. Energies count from the surface before the step, with any arriving gas far away. An imaginary wavenumber is from DFT's curvature along a direction that the optimiser's model gave, so its size is a lower limit. Atoms' moments are Hirshfeld's. Where a molecule has no bound empty level, its LUMO is a state of its box. The dipole is the whole cell's, and is positive where its positive end is on top. Lists of vibrations hold the other atoms still, and so can give a smaller imaginary one. Positions are those of the molecule and the atoms that hold it, with the vacuum along +z."}, "known_errors": ["This method's transition states missed our check against measurements: r²SCAN+rVV10 put 18 of 19, mostly of small molecules on silicon and metals, lower against the gas than experiments do, and was off by 0.38 eV on average (76% of their mean size, or 3.7 decades in a rate at 250 °C), and rev-vdW-DF2 by 0.30 eV (59%). A second check judged r²SCAN+rVV10's mean errors by pass marks that we fixed beforehand. Its measurements are mostly of small molecules, and its desorptions mostly of weakly bound ones, near 200 K. The 55 free-energy barriers to desorption from metals were 22% off, mostly too high, which passes, but is no better than guessing one value for all (rev-vdW-DF2 was 30% off, mostly too low, and misses). Without Au and Ag r²SCAN+rVV10's error is 32%, which would miss. The 31 on bare oxides and graphite were 18% off, which passes (rev-vdW-DF2 was 29% off, and misses). The 20 prefactors of desorption were 1.5 decades off, mostly too high, which only just passes, but is no better than guessing one value for all. The 16 free-energy barriers to a first reaction on metals were 26% off, mostly too low, which misses (rev-vdW-DF2 was 26% off, mostly too low, and misses). The 14 free-energy barriers to a layer's decomposition on metals were 51% off, mostly too high, which misses, and is no better than guessing one value for all (rev-vdW-DF2 was 50% off, and misses). The worst was four times too high, in a perfect layer that left its fragments no free site, and 3 more layers gave no value. The 10 chances that a precursor reacts at a collision were 4.2 decades off, too high in 8, which misses, and is no better than guessing one value for all (rev-vdW-DF2 was 4.0 decades off, too high in 8, and misses). About half of those references are our estimates from the dose that saturates a face, whereas the calculation is for its best site. The 12 chances that H₂ or CH₄ reacts at a collision with a metal were 1.6 decades off, too high in 12, which passes (rev-vdW-DF2 was 1.0 decades off, too high in 10, and passes). The 43 full layers' densities were 27% off, which misses. On metals the outcome was right for 42 of 43 molecules that react on heating, and 18 of 27 that leave whole, which misses. Another 5 of its slowest cases hadn't ended. No rate was checked for a precursor of Mo, Ru or Hf, on a native oxide, or for any precursor on a layer.", "In r²SCAN+rVV10, 39 bound states moved by 0.02 eV on average (1% of the binding), and by 0.2 eV at most. The tops of 34 fastest reactions moved by 0.11 eV (11% of the barrier): four were lower by 0.1 to 0.5 eV, and three were higher, the worst by 0.8 and 1.2 eV. Once a slower reaction's top fell by 0.5 eV, which made it the fastest. Both searches share their potentials and their rules for sites, so they can miss the same path.", "Outside the rates, energies are electronic ones, extrapolated to no smearing, with no zero-point, thermal or entropy terms and no spin–orbit coupling. They hold for this slab and coverage, and the slab's size wasn't varied for this case.", "The face is one ideal slab, without steps, defects or impurities other than any that its description names, and it carries one such molecule in each cell.", "These are calculated steps on ideal slabs, and no forecast of whether or where a film grows, even where the methods agree. A rule that we built on such steps called 22 of 50 published cases of selective deposition rightly (44%), where always saying “no selectivity” gets 25.", "The TiSi₂(001) slab isn't in its lowest form. The values here count from the slab as it was prepared, unless they say otherwise. We didn't test whether a state has taken a lower form."], "binding": {"value": {"quantity": "adsorption energy, which is negative where it binds. With its sign turned it's the barrier to desorption, if none lies in the way of adsorption", "eV": {"r²SCAN+rVV10": -4.54, "optB88-vdW": -4.25, "rev-vdW-DF2": -4.27, "RPBE": -0.92}, "agreement": "The slab's 3 methods with dispersion agree on the sign, and span 0.29 eV, or 6% of r²SCAN+rVV10's value. RPBE, without dispersion, has the same sign as r²SCAN+rVV10."}, "relaxed_poses_above_the_lowest_in_r²SCAN+rVV10_eV": "0.00, 0.02, 0.02, 0.22, 0.30, 0.48 (it reacted). These are the relaxations' own energies, before any search for a lower magnetic state.", "held_by": "2 bonds between its Mo and the face's Si, 2 bonds between its N and the face's Ti and 2 bonds between its C and the face's Ti", "shortest_distances_Å": {"its Mo to the face's Si": 2.52, "its N to the face's Ti": 2.12, "its C to the face's Ti": 2.65}, "its_most_stretched_bond": "Mo–N, by 18%", "states": {"the surface alone": {"bonded_neighbours_Å": {"Si86": "Si64 2.43, Si90 2.51, Si96 2.71, Ti80 2.58, Ti54 2.61, Ti78 2.77, Ti73 2.86", "Si90": "Si66 2.43, Si86 2.51, Si81 2.72, Ti73 2.58, Ti56 2.60, Ti74 2.78, Ti80 2.86"}, "bader_charges_e": {"Si86": -0.66, "Si90": -0.66}, "work_function_eV": 3.84, "dipole_e_Å": 0.05}, "the free molecule": {"bonded_neighbours_Å": {"Mo97": "N99 1.94, N126 1.94, N108 1.94, N117 1.94"}, "bader_charges_e": {"Mo97": 1.87}, "homo_lumo_gap_eV": {"r²SCAN+rVV10": 1.8}}, "the bound molecule": {"bonded_neighbours_Å": {"Si86": "Si64 2.45, Si96 2.66, Si90 2.70, Mo97 2.52, Ti54 2.58, Ti80 2.63, Ti78 2.74, Ti73 2.81", "Si90": "Si66 2.45, Si81 2.66, Si86 2.70, Mo97 2.52, Ti56 2.58, Ti73 2.63, Ti74 2.74, Ti80 2.81", "Mo97": "N108 2.03, N126 2.03, N117 2.29, N99 2.29, Si86 2.52, Si90 2.52"}, "bader_charges_e": {"Si86": -0.53, "Si90": -0.53, "Mo97": 1.31, "sum over the atoms from the gas": -0.88}, "work_function_eV": 2.84, "dipole_e_Å": 0.89}}, "vibrations": {"method": "r²SCAN+rVV10, harmonic, with imaginary wavenumbers written as negative", "moving_atoms": "C8H24MoN4Si2", "zero_point_energy_less_the_reactants_eV": 0.11, "wavenumbers_per_cm": [3123, 3123, 3087, 3087, 3062, 3033, 3021, 3020, 3006, 3005, 2996, 2994, 2993, 2991, 2952, 2948, 2946, 2945, 2938, 2937, 2791, 2791, 2745, 2745, 1537, 1536, 1510, 1498, 1493, 1488, 1481, 1474, 1473, 1469, 1468, 1452, 1452, 1451, 1444, 1440, 1439, 1437, 1431, 1425, 1412, 1411, 1381, 1380, 1225, 1219, 1218, 1217, 1154, 1150, 1148, 1140, 1121, 1117, 1114, 1112, 1097, 1096, 1088, 1076, 1038, 1033, 1031, 1030, 925, 917, 907, 899, 543, 530, 510, 504, 448, 434, 411, 401, 400, 376, 369, 364, 361, 346, 339, 330, 328, 305, 300, 298, 295, 287, 283, 275, 268, 262, 250, 239, 238, 223, 210, 210, 201, 172, 166, 159, 154, 147, 145, 134, 124, 97, 72, 71, 62]}, "positions_Å": "Ti73 0.39 2.32 12.60; Ti74 4.01 -0.77 12.41; Ti78 -4.01 0.77 12.41; Ti80 -0.39 -2.32 12.60; Si86 -1.34 0.12 12.42; Si90 1.34 -0.12 12.42; Mo97 0.00 0.00 14.55; C98 0.60 -3.03 15.45; N99 -0.41 -2.25 14.72; C100 -1.70 -2.65 15.32; H101 0.38 -4.10 15.37; H102 0.60 -2.77 16.52; H103 1.60 -2.86 15.05; H104 -2.52 -2.07 14.91; H105 -1.68 -2.51 16.41; H106 -1.89 -3.71 15.13; C107 -1.78 0.10 16.72; N108 -1.85 0.35 15.29; C109 -3.18 0.79 14.94; H110 -0.88 -0.46 16.98; H111 -2.62 -0.51 17.06; H112 -1.78 1.03 17.31; H113 -3.71 1.21 15.79; H114 -3.14 1.62 14.20; H115 -3.83 -0.04 14.56; C116 1.70 2.65 15.32; N117 0.41 2.25 14.72; C118 -0.60 3.03 15.45; H119 1.90 3.71 15.13; H120 1.68 2.51 16.41; H121 2.52 2.07 14.91; H122 -0.38 4.10 15.37; H123 -0.60 2.77 16.52; H124 -1.60 2.86 15.05; C125 1.78 -0.10 16.72; N126 1.85 -0.35 15.29; C127 3.18 -0.79 14.94; H128 0.88 0.46 16.98; H129 2.62 0.51 17.06; H130 1.78 -1.04 17.31; H131 3.14 -1.62 14.20; H132 3.71 -1.21 15.79; H133 3.83 0.04 14.56"}, "reactions": [{"sort": "scission of one of its C–H bonds", "equation": "Mo(NMe₂)₄ → C₈H₂₃MoN₄* + H*, by C–H scission", "reacting_bonds": {"where_the_path's_search_began": "at a C bonded to three H and one N, over one Ti atom", "bonds_to_break": ["C127–H133"], "pairs_that_the_search_drew_together": ["H133–Ti79", "C127–Ti79"]}, "outcome": "One saddle was found on the path. DFT relaxed another start to a lower form of the product than the path's end, and that gives the reaction energy. No way to it was joined.", "doubts": ["Some of these results are doubtful; see the notes after them."], "values": [{"quantity": "barrier, from the bound molecule to the highest saddle", "eV": {"r²SCAN+rVV10": 0.75, "optB88-vdW": 0.75, "rev-vdW-DF2": 0.71, "RPBE": 0.78}, "agreement": "The slab's 3 methods with dispersion span 0.04 eV, or 5% of r²SCAN+rVV10's value."}, {"quantity": "energy of the highest saddle, from the reactants apart", "eV": {"r²SCAN+rVV10": -3.79, "optB88-vdW": -3.5, "rev-vdW-DF2": -3.56, "RPBE": -0.14}, "agreement": "The slab's 3 methods with dispersion agree on the sign, and span 0.29 eV, or 8% of r²SCAN+rVV10's value. RPBE, without dispersion, has the same sign as r²SCAN+rVV10."}, {"quantity": "reaction energy with all the products on the surface, from the reactants apart", "eV": {"r²SCAN+rVV10": -4.19, "optB88-vdW": -3.91, "rev-vdW-DF2": -3.95, "RPBE": -0.47}, "agreement": "The slab's 3 methods with dispersion agree on the sign, and span 0.28 eV, or 7% of r²SCAN+rVV10's value. RPBE, without dispersion, has the same sign as r²SCAN+rVV10."}], "states": [{"state": "the path's start", "is": "a minimum", "energy_eV": -4.51, "lengths_Å": {"C127–H133": 1.11, "H133–Ti79": 2.17, "C127–Ti79": 2.73}, "bonded_neighbours_Å": {"Ti79": "8 Si at 2.52 to 2.88", "C127": "H131 1.10, H133 1.11, H132 1.11, N126 1.44", "H133": "C127 1.11"}, "bader_charges_e": {"Ti79": 1.24, "C127": 0.32, "H133": -0.04, "sum over the atoms from the gas": -0.87}, "work_function_eV": 2.89, "dipole_e_Å": 0.85, "other_bonds_since_the_reactants": "Ti75–N99, Ti80–N117, Si84–Mo97 and Si95–Mo97 formed, and Si83–Si95 and Si84–Si96 parted"}, {"state": "the saddle", "is": "a saddle", "energy_eV": -3.79, "lengths_Å": {"C127–H133": 1.56, "H133–Ti79": 1.82, "C127–Ti79": 2.3}, "imaginary_wavenumber_per_cm": 906, "bonded_neighbours_Å": {"Ti79": "H133 1.82, C127 2.30, 8 Si at 2.58 to 3.04", "C127": "H131 1.10, H132 1.11, N126 1.44, Ti79 2.30", "H133": "Si83 1.76, Ti79 1.82"}, "bader_charges_e": {"Ti79": 1.35, "C127": 0.06, "H133": -0.33, "sum over the atoms from the gas": -1.45}, "work_function_eV": 3.0, "dipole_e_Å": 0.76, "other_bonds_since_the_reactants": "Ti75–N99, Ti80–N117, Si83–H133, Si84–Mo97 and Si95–Mo97 formed, and Si84–Si96 parted"}, {"state": "the path's end", "is": "a minimum", "energy_eV": -4.02, "lengths_Å": {"C127–H133": 2.11, "H133–Ti79": 1.92, "C127–Ti79": 2.22}, "bonded_neighbours_Å": {"Ti79": "H133 1.92, C127 2.22, 8 Si at 2.61 to 2.97", "C127": "H132 1.11, H131 1.11, N126 1.46, Ti79 2.22", "H133": "Si83 1.56, Ti79 1.92"}, "bader_charges_e": {"Ti79": 1.41, "C127": -0.03, "H133": -0.69, "sum over the atoms from the gas": -1.92}, "work_function_eV": 3.09, "dipole_e_Å": 0.67, "other_bonds_since_the_reactants": "Ti75–N99, Ti80–N117, Si83–H133, Si84–Mo97 and Si95–Mo97 formed, and Si83–Si95 and Si84–Si96 parted"}, {"state": "the products together on the surface", "bonded_neighbours_Å": {"Ti79": "C127 2.17, 8 Si at 2.61 to 2.82", "C127": "H131 1.10, H132 1.13, N126 1.44, Ti79 2.17", "H133": "Si83 1.55, Ti75 1.92"}, "bader_charges_e": {"Ti79": 1.37, "C127": -0.03, "H133": -0.69}, "work_function_eV": 3.03, "dipole_e_Å": 0.73}], "vibrations_at_its_top": {"method": "r²SCAN+rVV10, harmonic, with imaginary wavenumbers written as negative", "moving_atoms": "C8H24MoN4Si3Ti", "zero_point_energy_less_the_reactants_eV": -0.05, "wavenumbers_per_cm": [3123, 3113, 3094, 3086, 3069, 3027, 3017, 3004, 2997, 2996, 2992, 2990, 2987, 2956, 2954, 2949, 2948, 2944, 2939, 2937, 2822, 2805, 2771, 1521, 1510, 1501, 1498, 1493, 1487, 1480, 1473, 1472, 1469, 1467, 1453, 1450, 1443, 1440, 1436, 1433, 1431, 1424, 1412, 1411, 1409, 1379, 1223, 1220, 1219, 1218, 1161, 1154, 1150, 1135, 1121, 1115, 1112, 1102, 1097, 1096, 1088, 1076, 1037, 1033, 1031, 1030, 929, 923, 918, 911, 873, 622, 540, 529, 514, 508, 450, 435, 422, 408, 394, 374, 368, 355, 354, 347, 341, 329, 325, 318, 308, 301, 295, 287, 277, 276, 273, 271, 266, 259, 249, 245, 233, 230, 221, 215, 214, 206, 202, 200, 176, 162, 162, 158, 147, 141, 133, 115, 111, 74, 71, 67, -911]}, "positions_Å": {"the saddle": "Ti75 -3.10 5.51 12.58; Ti79 1.31 6.95 12.52; Ti80 -2.24 10.10 12.58; Si83 -0.30 4.85 12.37; Si84 -4.02 7.96 12.42; Si95 -1.36 7.65 12.37; Mo97 -2.65 7.78 14.52; C98 -4.41 5.15 15.27; N99 -3.11 5.54 14.70; C100 -2.13 4.73 15.43; H101 -4.41 5.26 16.36; H102 -4.63 4.10 15.05; H103 -5.22 5.76 14.87; H104 -1.12 4.93 15.08; H105 -2.33 3.66 15.30; H106 -2.18 4.95 16.51; C107 -4.48 7.85 16.76; N108 -4.50 8.13 15.33; C109 -5.82 8.62 14.98; H110 -3.61 7.24 17.03; H111 -5.36 7.28 17.06; H112 -4.46 8.77 17.36; H113 -6.52 7.80 14.71; H114 -6.28 9.16 15.81; H115 -5.75 9.37 14.17; C116 -0.95 10.38 15.33; N117 -2.22 10.01 14.70; C118 -3.24 10.79 15.41; H119 -0.99 10.21 16.42; H120 -0.12 9.80 14.92; H121 -0.74 11.44 15.18; H122 -3.28 10.50 16.47; H123 -4.23 10.66 14.98; H124 -2.99 11.86 15.38; C125 -0.84 7.49 16.56; N126 -0.77 7.39 15.10; C127 0.57 7.07 14.69; H128 -1.81 7.90 16.89; H129 -0.08 8.19 16.93; H130 -0.70 6.52 17.05; H131 1.02 6.34 15.38; H132 1.23 7.96 14.73; H133 0.24 5.97 13.62", "the products together on the surface": "Ti75 -3.00 5.51 12.64; Ti76 -6.67 8.60 12.42; Ti79 1.32 7.05 12.50; Ti80 -2.24 10.12 12.59; Si83 -0.39 4.81 12.40; Si84 -4.02 7.93 12.42; Si95 -1.29 7.69 12.42; Mo97 -2.69 7.80 14.54; C98 -4.62 5.29 15.25; N99 -3.27 5.58 14.77; C100 -2.40 4.76 15.62; H101 -4.70 5.43 16.33; H102 -4.88 4.24 15.05; H103 -5.37 5.92 14.77; H104 -1.35 4.90 15.38; H105 -2.63 3.69 15.49; H106 -2.56 5.00 16.68; C107 -4.48 8.00 16.77; N108 -4.53 8.23 15.33; C109 -5.84 8.68 14.95; H110 -5.35 7.41 17.11; H111 -4.47 8.94 17.34; H112 -3.60 7.42 17.05; H113 -5.77 9.48 14.19; H114 -6.51 7.86 14.61; H115 -6.37 9.15 15.79; C116 -0.91 10.31 15.36; N117 -2.20 10.02 14.71; C118 -3.18 10.84 15.42; H119 -0.97 10.11 16.44; H120 -0.11 9.72 14.93; H121 -0.66 11.38 15.24; H122 -3.22 10.56 16.49; H123 -4.18 10.73 15.00; H124 -2.91 11.90 15.37; C125 -0.77 7.37 16.51; N126 -0.83 7.33 15.05; C127 0.43 6.94 14.47; H128 -1.70 7.74 16.95; H129 0.03 8.06 16.83; H130 -0.56 6.38 16.93; H131 0.83 6.06 15.01; H132 1.20 7.74 14.65; H133 -1.32 5.29 13.55"}, "notes_on_the_results": {"doubts": ["By the path's start, Si83–Si95 and Si84–Si96 parted too. The energies include that."]}}, {"sort": "scission of its Mo–NMe₂ bond", "equation": "Mo(NMe₂)₄ → Mo(NMe₂)₃* + NMe₂*", "reacting_bonds": {"where_the_path's_search_began": "with the molecule's Mo brought to a Si atom bonded to two Si and four Ti, and its N to a Ti atom bonded to eight Si and two Ti", "bonds_to_break": ["Mo97–N99"], "pairs_that_the_search_drew_together": ["Mo97–Si84", "N99–Ti75"]}, "outcome": "One saddle was found on the path. The product has a lower form, which a learned potential found and DFT relaxed, and the way to it wasn't calculated. The reaction energy is that form's.", "doubts": ["Some of these results are doubtful; see the notes after them."], "values": [{"quantity": "barrier, from the bound molecule to the highest saddle", "eV": {"r²SCAN+rVV10": 0.95, "optB88-vdW": 0.81, "rev-vdW-DF2": 0.84, "RPBE": 0.38}, "agreement": "The slab's 3 methods with dispersion span 0.14 eV, or 15% of r²SCAN+rVV10's value."}, {"quantity": "energy of the highest saddle, from the reactants apart", "eV": {"r²SCAN+rVV10": -3.59, "optB88-vdW": -3.44, "rev-vdW-DF2": -3.43, "RPBE": -0.54}, "agreement": "The slab's 3 methods with dispersion agree on the sign, and span 0.16 eV, or 4% of r²SCAN+rVV10's value. RPBE, without dispersion, has the same sign as r²SCAN+rVV10."}, {"quantity": "reaction energy with all the products on the surface, from the reactants apart", "eV": {"r²SCAN+rVV10": -4.07, "optB88-vdW": -3.87, "rev-vdW-DF2": -3.84, "RPBE": -1.06}, "agreement": "The slab's 3 methods with dispersion agree on the sign, and span 0.23 eV, or 6% of r²SCAN+rVV10's value. RPBE, without dispersion, has the same sign as r²SCAN+rVV10."}], "notes": ["In optB88-vdW the atoms' moments differ much from r²SCAN+rVV10's in the saddle.", "In rev-vdW-DF2 the atoms' moments differ much from r²SCAN+rVV10's in the saddle.", "In RPBE the atoms' moments differ much from r²SCAN+rVV10's in the saddle."], "states": [{"state": "the saddle", "is": "a saddle", "energy_eV": -3.59, "lengths_Å": {"Mo97–N99": 4.12, "Mo97–Si84": 2.47, "N99–Ti75": 2.09}, "imaginary_wavenumber_per_cm": 168, "bonded_neighbours_Å": {"Ti75": "N99 2.09, 8 Si at 2.63 to 2.93", "Si84": "Mo97 2.47, Si59 2.54, Si96 2.58, Si91 2.61, Si95 2.75, Ti52 2.56, Ti76 2.70, Ti75 2.82, Ti80 2.86", "Mo97": "N108 1.99, N126 1.99, N117 2.11, Si84 2.47, Si95 2.67", "N99": "C98 1.46, C100 1.46, Ti75 2.09, Si85 2.36"}, "bader_charges_e": {"Ti75": 1.39, "Si84": -0.45, "Mo97": 1.26, "N99": -1.23, "sum over the atoms from the gas": -0.81}, "moments_muB": {"cell": 1.28, "Ti75": 0.04, "Si84": 0.0, "Mo97": 0.01, "N99": 0.0}, "work_function_eV": 2.93, "dipole_e_Å": 0.83, "other_bonds_since_the_reactants": "Ti80–N117, Si85–N99, Si86–Si89 and Si95–Mo97 formed, and Si83–Si95 parted"}, {"state": "the settled product", "bonded_neighbours_Å": {"Ti75": "8 Si at 2.51 to 2.94", "Si84": "Mo97 2.58, Ti52 2.61, Ti80 2.68, Ti75 2.78, Ti76 2.81, Si59 2.63, Si91 2.64, Si96 2.71, Si95 2.89", "Mo97": "N108 1.99, N126 2.02, N117 2.15, Si95 2.41, Si84 2.58", "N99": "C98 1.45, C100 1.46, Si85 1.83"}, "bader_charges_e": {"Ti75": 1.26, "Si84": -0.6, "Mo97": 1.2, "N99": -1.42}, "moments_muB": {"cell": -0.08, "Ti75": -0.09, "Si84": 0.01, "Mo97": 0.48, "N99": 0.0}, "work_function_eV": 3.04, "dipole_e_Å": 0.72}], "notes_on_the_results": {"doubts": ["By the path's start, Si83–Si95 and Si84–Si96 parted too. The energies include that.", "The single point of the settled product has a force of 0.26 eV/Å, where the run that made its structure had 0.03. That run had no spin, and the single point has moments."]}}], "rates": {"about": "Rates are by transition-state theory, from each named method's energies on r²SCAN+rVV10's structures, with a value for each temperature. The spread is the range of the methods' logarithms. rev-vdW-DF2 and optB88-vdW are close kin, so their agreement shows little. Gases are ideal, with their translation, rigid rotation, symmetry number and spin. Calculated vibrations are r²SCAN+rVV10's harmonic ones, of the whole molecule and of the surface's light atoms that it engages. A small imaginary one counts as real, and any under 50 cm⁻¹ is raised to that. Estimated vibrations come from a rule of ours, which turns a gas's rigid motions into soft vibrations and is fitted to calculated ones, so their prefactors are only typical ones. On 919 calculated states, most of them outside that fit, it misses the free energy's thermal part by 12% on average (about 13-fold in a rate at 280 °C), and by far more with bulky ligands, so it's shifted to match a like calculated state where there is one. Every site is taken to cover 0.2 nm², to match the calculated one, to ignore its neighbours and to trap each molecule that strikes it while it's empty. Desorption follows from that by detailed balance. “At once” marks a constant over kT/h, about 10¹³ s⁻¹, where this theory fails and no spread is given. A reaction's rate is how fast an unreacted site is converted for good, if that were its only reaction. A product can fall back until its by-product leaves, or until a further step uses it up, which is assumed to take a second. Only the time that a site spends unreacted is counted, so a rate can exceed that step's. An H atom that splits off an arriving molecule on a metal is assumed not to return. The rate includes the wait for a molecule, so it can't exceed the collisions, and methods that all reach that limit may still differ on the barrier. Tunnelling, other conformers and a weakly bound molecule's free gliding are left out, so the spread isn't the whole error. These are single steps on an ideal face, and not rates of growth.", "celsius": [150, 250, 350, 450], "gas_pressure_Pa": 10, "log10_collisions_with_a_site_per_second": [4.2, 4.1, 4.1, 4.1], "the_whole_molecule": {"vibrations": "calculated", "entropy_of_adsorption_J_per_mol_K_at_250_C_and_1_bar": -310, "desorption": {"log10_prefactor_per_second_at_250_C": 24.1, "arrhenius_activation_energy_eV_at_250_C": {"r²SCAN+rVV10": 4.47, "rev-vdW-DF2": 4.2, "optB88-vdW": 4.18}, "log10_rate_constant_per_second": {"r²SCAN+rVV10": [-29.1, -18.9, -12.0, -7.1], "rev-vdW-DF2": [-25.9, -16.4, -9.9, -5.2], "optB88-vdW": [-25.7, -16.1, -9.7, -5.0], "spread": [3.4, 2.8, 2.3, 2.1]}}, "log10_share_of_sites_taken_if_it_did_not_react": {"r²SCAN+rVV10": [0.0, 0.0, 0.0, 0.0], "rev-vdW-DF2": [0.0, 0.0, 0.0, 0.0], "optB88-vdW": [0.0, 0.0, 0.0, 0.0], "spread": [0.0, 0.0, 0.0, 0.0]}}, "reactions": [{"equation": "Mo(NMe₂)₄ → C₈H₂₃MoN₄* + H*, by C–H scission", "note": "By r²SCAN+rVV10 at 150 °C its H could return within a second, so its rate holds only if that H is carried off.", "vibrations": "calculated", "over_its_transition_state_from_the_bound_molecule": {"log10_prefactor_per_second_at_250_C": 12.3, "arrhenius_activation_energy_eV_at_250_C": {"r²SCAN+rVV10": 0.61, "rev-vdW-DF2": 0.57, "optB88-vdW": 0.6}, "log10_rate_constant_per_second": {"r²SCAN+rVV10": [5.0, 6.4, 7.4, 8.1], "rev-vdW-DF2": [5.6, 6.9, 7.7, 8.4], "optB88-vdW": [5.1, 6.5, 7.4, 8.1], "spread": [0.6, 0.5, 0.3, 0.3]}}, "log10_reverse_rate_constant_per_second": {"r²SCAN+rVV10": [8.5, 9.4, 10.0, 10.4], "rev-vdW-DF2": [8.7, 9.5, 10.1, 10.5], "optB88-vdW": [8.4, 9.3, 9.9, 10.3], "spread": [0.3, 0.2, 0.2, 0.2]}, "log10_chance_that_a_colliding_molecule_reacts_before_it_leaves": {"r²SCAN+rVV10": [0.0, 0.0, 0.0, 0.0], "rev-vdW-DF2": [0.0, 0.0, 0.0, 0.0], "optB88-vdW": [0.0, 0.0, 0.0, 0.0], "spread": [0.0, 0.0, 0.0, 0.0]}, "log10_rate_per_site_per_second_if_it_were_the_only_reaction": {"r²SCAN+rVV10": [4.1, 4.1, 4.1, 4.1], "rev-vdW-DF2": [4.2, 4.1, 4.1, 4.1], "optB88-vdW": [4.1, 4.1, 4.1, 4.1], "spread": [0.1, 0.0, 0.0, 0.0]}}, {"equation": "Mo(NMe₂)₄ → Mo(NMe₂)₃* + NMe₂*", "note": "By r²SCAN+rVV10 at 150 °C its product mostly falls back, so its rate rests on the assumed further step, and would be higher if that is quicker, as when its parts move apart on the metal or one of them desorbs.", "vibrations": "calculated and estimated", "over_its_transition_state_from_the_bound_molecule": {"log10_prefactor_per_second_at_250_C": 15.2, "log10_rate_constant_per_second": {"r²SCAN+rVV10": [3.7, 5.9, 7.4, 8.5], "rev-vdW-DF2": [5.0, 6.9, 8.2, 9.2], "optB88-vdW": [5.4, 7.2, 8.5, 9.4], "spread": [1.7, 1.3, 1.1, 0.9]}}, "log10_rate_per_site_per_second_if_it_were_the_only_reaction": {"r²SCAN+rVV10": [-5.2, -4.5, -3.9, -3.5], "rev-vdW-DF2": [-4.8, -4.1, -3.6, -3.3], "optB88-vdW": [-4.2, -3.6, -3.2, -2.9], "spread": [1.0, 0.9, 0.7, 0.6]}}]}, "notes_on_the_results": {"doubts": ["This four-layer slab takes a slight (2×1) distortion, which is calculated and not a measured one."]}, "run_times": ["placing of the adsorbate's starts, by geometry alone: 9 s on 4 vCPUs (Intel Xeon).", "relaxations with a learned potential, and not DFT, 2 runs (133 atoms): 3 to 55 s each on one shared H100.", "anneals by molecular dynamics, and relaxations with a learned potential, and not DFT, 3 runs (133 atoms): 29 to 81 s each on one shared H100.", "search for poses with the learned potential PET-MAD-S 1.6.0 and D3 (133 atoms): 1,557 s on 16 vCPUs (AMD EPYC).", "r²SCAN+rVV10 relaxation, with the learned potential PET-MAD choosing the steps, 10 runs (96 to 133 atoms): 149 to 1,051 s each on 16 vCPUs (AMD EPYC, Intel Xeon).", "r²SCAN+rVV10 single point, with a search for lower electronic states, 11 runs (96 to 133 atoms): 641 to 4,904 s each on 16 vCPUs (AMD EPYC, Intel Xeon).", "r²SCAN+rVV10 relaxation of a molecule in the DFT code, with the learned potential PET-MAD choosing the steps (37 atoms): 150 s on 16 vCPUs (AMD EPYC).", "r²SCAN+rVV10 single point of a molecule in the DFT code, with a search for lower electronic states (37 atoms): 86 s on 16 vCPUs (AMD EPYC).", "search for the step's paths with the learned potential PET-MAD and D3(BJ), 2 runs (133 atoms): 3,085 to 4,005 s each on 32 vCPUs (AMD EPYC).", "r²SCAN+rVV10 search for saddles and their ends in the DFT code, with the learned potential PET-MAD choosing the steps, 2 runs (133 atoms): 4,715 to 5,054 s each on 32 vCPUs (AMD EPYC, Intel Xeon).", "rev-vdW-DF2 single point of a molecule in the DFT code, with a search for lower electronic states (37 atoms): 50 s on 16 vCPUs (AMD EPYC).", "optB88-vdW single point of a molecule in the DFT code, with a search for lower electronic states (37 atoms): 51 s on 16 vCPUs (AMD EPYC).", "RPBE single point of a molecule in the DFT code, with a search for lower electronic states (37 atoms): 32 s on 16 vCPUs (AMD EPYC).", "rev-vdW-DF2 single point, with a search for lower electronic states, 3 runs (96 to 133 atoms): 279 to 707 s each on 16 vCPUs (AMD EPYC, Intel Xeon).", "optB88-vdW single point, with a search for lower electronic states, 3 runs (96 to 133 atoms): 262 to 431 s each on 16 vCPUs (AMD EPYC).", "RPBE single point, with a search for lower electronic states, 3 runs (96 to 133 atoms): 260 to 1,103 s each on 16 vCPUs (AMD EPYC, Intel Xeon).", "rev-vdW-DF2 single points on 3 structures in the DFT code, with a search for lower electronic states (133 atoms): 3,882 s on 16 vCPUs (Intel Xeon).", "optB88-vdW single points on 3 structures in the DFT code, with a search for lower electronic states (133 atoms): 3,774 s on 16 vCPUs (AMD EPYC).", "RPBE single points on 3 structures in the DFT code, with a search for lower electronic states (133 atoms): 1,775 s on 16 vCPUs (Intel Xeon).", "rev-vdW-DF2 single point, with a search for lower electronic states (133 atoms): 324 s on 32 vCPUs (AMD EPYC).", "optB88-vdW single point, with a search for lower electronic states (133 atoms): 591 s on 32 vCPUs (Intel Xeon).", "RPBE single point, with a search for lower electronic states (133 atoms): 218 s on 32 vCPUs (AMD EPYC).", "rev-vdW-DF2 single points on 3 structures in the DFT code, with a search for lower electronic states (133 atoms): 1,376 s on 32 vCPUs (AMD EPYC).", "optB88-vdW single points on 3 structures in the DFT code, with a search for lower electronic states (133 atoms): 1,275 s on 32 vCPUs (Intel Xeon).", "RPBE single points on 3 structures in the DFT code, with a search for lower electronic states (133 atoms): 2,272 s on 32 vCPUs (Intel Xeon).", "r²SCAN+rVV10 force constants by finite differences in the DFT code, 47 runs (37 to 133 atoms): 1,194 to 6,083 s each on 16 vCPUs (AMD EPYC, Intel Xeon)."]}